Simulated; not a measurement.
{"formula": "Ti3NbSn2C2", "space_group": "P3m1", "property": "relaxed structure and formation energy", "method": {"name": "r²SCAN", "program": "dft", "known_error": "On alloys and other crystals with few anions or none in our tests, it missed measured formation enthalpies by 0.05 eV per atom and volumes by 1.5% on average. Its competing phases and elements may have used any of our builds. Put on one zero, their energies agreed within 0.13 meV per atom in nine of ten, but about one magnetic run in fifty ended in another state."}, "notes": ["A learned potential took the relaxation's first steps, and DFT finished it. No distortion of lower symmetry was looked for, except any that an order of spins or orbitals brings, so the crystal may be unstable against one.", "The values with spin–orbit coupling rest on a further run, with no atom moved. All the others leave it out.", "The hull is built from a list of measured and predicted phases of these elements, in the same method. Most of those were relaxed by a learned potential and then loosely by DFT, which in a few left the potential's cell as it was.", "In our tests the cohesive energies of 22 transition metals missed by 0.4 eV per atom on average, and a compound carries its elements' errors in proportion.", "The states at the Fermi level are averaged over about 0.1 eV.", "A label such as Ti1 counts that element's sites, in the structure's order.", "Our list of phases has no other structure of this formula, so none was compared.", "r²SCAN puts grey tin, the reference for Sn, about 0.1 eV per atom too far below white tin, the metal (against the real difference in Mehl et al., arXiv:2010.07168). So a metal's formation energy can be about 0.1 eV too high for each Sn atom, as our fit to measured intermetallics also finds, with a wide scatter. That changes its energy above the hull only where elemental Sn is a competing phase."], "structure": {"cell": {"a": 3.17, "c": 13.848}, "sites": [["Ti", "1a", 0, 0, 0], ["Ti", "1a", 0, 0, 0.3343], ["Ti", "1b", "1/3", "2/3", 0.4944], ["Nb", "1b", "1/3", "2/3", 0.8313], ["Sn", "1a", 0, 0, 0.6613], ["Sn", "1b", "1/3", "2/3", 0.167], ["C", "1c", "2/3", "1/3", 0.4142], ["C", "1c", "2/3", "1/3", 0.9215]], "relaxed_in": "r²SCAN", "before_relaxation": {"source": "a calculated one from the Open Quantum Materials Database", "space_group": "P3m1", "cell": {"a": 3.183, "c": 13.899}, "sites": [["Ti", "1a", 0, 0, 0], ["Ti", "1a", 0, 0, 0.3359], ["Ti", "1b", "1/3", "2/3", 0.4951], ["Nb", "1b", "1/3", "2/3", 0.8323], ["Sn", "1a", 0, 0, 0.6618], ["Sn", "1b", "1/3", "2/3", 0.1679], ["C", "1c", "2/3", "1/3", 0.4154], ["C", "1c", "2/3", "1/3", 0.9216]]}}, "values": {"formation_energy_eV_per_atom": -0.724, "energy_above_hull_meV_per_atom": 0, "cohesive_energy_eV_per_atom": 6.0, "band_gap_eV": 0.0, "states_at_fermi_level_per_eV_per_atom": 0.49, "unenhanced_sommerfeld_coefficient_mJ_per_K2_per_mol_of_atoms": 1.16, "density_g_per_cm3": 6.86, "volume_Å3_per_atom": 15.07, "magnetic_order": "none", "formation_energy_with_spin_orbit_eV_per_atom": -0.724, "band_gap_with_spin_orbit_eV": 0.0, "states_at_fermi_level_with_spin_orbit_per_eV_per_atom": 0.5, "dimensions_of_bonding": 3, "is_polar": true, "nearest_neighbours_Å": {"Ti–C": 2.13, "Nb–C": 2.22, "Ti–Sn": 2.95}, "neighbours": {"Ti1": "3 C at 2.13 Å, 3 Sn at 2.95 Å, 3 Nb at 2.97 Å and 6 Ti at 3.17 Å", "Ti2 and Ti3": "3 C at 2.14 Å, 9 Ti at 2.88 to 3.17 Å and 3 Sn at 2.95 Å", "Nb": "3 C at 2.22 Å, 3 Ti at 2.97 Å, 3 Sn at 2.98 Å and 6 Nb at 3.17 Å", "Sn1": "3 Ti at 2.95 Å, 3 Nb at 2.98 Å and 6 Sn at 3.17 Å [anticuboctahedron]", "Sn2": "6 Ti at 2.95 Å and 6 Sn at 3.17 Å [anticuboctahedron]", "C1": "6 Ti at 2.14 Å [CTi₆ octahedron, angles 84 to 96°]", "C2": "3 Ti at 2.13 Å and 3 Nb at 2.22 Å [CTi₃Nb₃ octahedron, angles 86 to 96°]"}, "lowest_mixture_of_other_formulas": [{"formula": "Ti4Nb2Sn3C3", "space_group": "C2/c", "share_of_atoms": 0.75, "formation_energy_eV_per_atom": -0.697, "structure_is_from": "OQMD"}, {"formula": "Ti2SnC", "space_group": "P6_3/mmc", "share_of_atoms": 0.25, "formation_energy_eV_per_atom": -0.8, "structure_is_from": "the Materials Project"}], "energy_above_that_mixture_meV_per_atom": -1}, "notes_on_the_results": {"notes": ["Through its 3 C, Ti1 shares edges with 3 Nb, and corners with 6 Ti (Ti–C–Ti 96°) and 3 Nb. Through their 3 C, Ti2 and Ti3 each share edges with 3 Ti, and corners with 9 Ti (Ti–C–Ti 96 to 180°). Through its 3 C, Nb shares edges with 3 Ti, and corners with 3 Ti and 6 Nb (Nb–C–Nb 91°). That count leaves out Sn.", "The formation energy is relative to ω-Ti (lower in r²SCAN than its usual form), bcc Nb, grey Sn and graphite.", "The relaxed crystal is itself among the listed phases, one from OQMD.", "No lower state came from starting with parallel or opposed spins."]}, "run_times": {"relaxation_and_ground_state": ["The learned potential PET-MAD, first guess at the structure, which DFT may not use (8 atoms): 10 s on 4 vCPUs (AMD EPYC).", "r²SCAN single point, 10 runs: from 6 s (8 atoms, 288 k-points, light settings) to 28 s (16 atoms, 144 k-points, spin-polarised, light settings) on 4 vCPUs, summing to 2.5 min.", "r²SCAN single point (16 atoms, 144 k-points, spin-polarised, light settings): 17 s on 16 vCPUs (AMD EPYC).", "r²SCAN relaxation (8 atoms, 432 k-points, 5 steps): 10 s on 16 vCPUs (AMD EPYC).", "r²SCAN single point with band energies (8 atoms, 432 k-points, bands at 192 k-points): 12 s on 16 vCPUs (AMD EPYC).", "r²SCAN single point with density of states (8 atoms, 225 k-points, 1,800-point k-mesh for the density of states): 25 s on 4 vCPUs (AMD EPYC).", "r²SCAN+SOC single point with density of states (8 atoms, 225 k-points, 1,800-point k-mesh for the density of states): 38 s on 16 vCPUs (Intel Xeon).", "Together these used 33 vCPU-minutes."]}}